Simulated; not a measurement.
{"formula": "HfZrO4", "space_group": "Cmmm", "property": "a dopant's or impurity's charge states, levels and formation energy", "of": {"defect": "In on Zr's site"}, "series": ["Guests on Zr's site in HfZrO4 (Cmmm)", "In on Zr's site in different crystals"], "results": {"r²SCAN": {"method": {"name": "r²SCAN supercell at one k-point, searched from several starting structures in PBEsol, corrected for its size, and set against HSE06's band edges, with the energies of the states that are stable or nearly so from a larger supercell of 144 atoms", "program": "VASP 6.6.1 for the supercells and the alignment of the band edges, and our DFT code for the host's permittivities, gap in HSE06 and competing phases, with our own scripts for the search, the relaxations and the size correction", "known_error": "As it's run here, 23 levels of single acceptors were 0.20 eV from measured ones on average, or 48% of their mean depth, and mostly too deep. It gave no value for 1 more, which may be the harder ones. The tests of the method as it's run here weren't blind: the calculation, and our rules for which values count, were refined after results on those cases had been seen, though nothing was fitted to them. With earlier builds and no larger supercell, a blind test missed our pass mark on 15 acceptors, whose depths were 0.20 eV from measured ones on average (75% of the mean depth), and mostly too large. Localised holes have come out as much as 0.8 eV too deep, which for Zn in Ga₂O₃ was 108% of the measured depth. Formation energies were checked only for 8 interstitial 3d metals in Si, and were 0.43 eV (16%) from measured ones on average, and mostly too low.", "formation_energies": "They are VASP's, all lowered by 0.02 eV, which is our DFT code's difference from it on single points at a charge of −1, each with its own elements. That is because VASP's PAW files here are lighter."}, "values": {"host_band_gap_in_HSE06_eV": 5.3, "stable_charges": [1, 0, -1], "transition_levels": [{"charges": "+1/0", "above_valence_band_eV": null, "below_conduction_band_eV": null}, {"charges": "0/-1", "rests_on": "the carrier's orbital in the distorted cell without it, which avoids self-interaction", "above_valence_band_eV": 0.63, "below_conduction_band_eV": 4.67, "kind": "hole localised at the defect"}], "formation_energy_with_fermi_level_at_valence_band_top_eV": {"+1": 1.77, "0": 1.83, "-1": 2.46}, "formation_energy_with_fermi_level_in_mid_gap_eV": -0.19, "growth_for_these_energies": {"favours_the_defect": "most", "chemical_potentials_from_elements_at_0_K_eV": {"In": -2.98, "Zr": -9.04}, "in_equilibrium_with": ["the phases into which the crystal would decompose, in its place", "O₂ gas at 1000 K and 1 bar", "solid In₂O₃ from the Materials Project", "solid ZrO₂ from the Materials Project"]}, "unpaired_electrons": {"+1": 0, "0": 1, "-1": 0}, "capture_of_a_carrier": {"charge_before": 0, "captures": "electron", "zero_phonon_line_eV": 4.67, "relaxation_energy_eV": 1.27, "mean_phonon_energy_meV": 48, "huang_rhys_factor": 26.3, "classical_barrier_to_nonradiative_capture_eV": 2.27, "emission_peak_if_radiative_eV": 3.4, "emission_width_at_300_K_eV": 0.68}, "further_charges_may_be_stable": true}, "bader_charges": {"method": "Bader's partition of r²SCAN's density in our DFT code, on VASP's structures and spins, in units of e. They are usually much smaller than formal charges.", "by_the_cell's_charge": {"+1": {"guest": 1.98, "atom_that_it_replaces": 2.72, "nearest_neighbours": [{"element": "O", "count": 5, "mean_charge": -1.33, "in_the_perfect_crystal": -1.36}]}, "−1": {"guest": 2.03, "atom_that_it_replaces": 2.72, "nearest_neighbours": [{"element": "O", "count": 6, "mean_charge": -1.34, "in_the_perfect_crystal": -1.36}]}}}, "second_code": {"method": "Our DFT code repeated the stable states in r²SCAN as single points on VASP's structures and spins, with its own PAW files and its own energies of the elements. It then searched each for a lower electronic state, with the spin free and the atoms held. The structures, the band edges, any change in a larger supercell and any hydrogen-like estimate are taken from the first calculation, so those aren't checked. For a localised carrier only the closed shell at its structure was repeated, since its energy is taken from that.", "levels_above_valence_band": {"(0/−1)": {"VASP_eV": 0.63, "dft_eV": 0.64, "difference_as_percent_of_the_gap": 0.2}}, "formation_energy_from_the_elements_in_mid_gap": {"VASP_eV": 5.89, "dft_eV": 5.87, "difference_as_percent": -0.3}, "search_by_charge": {"+1": "It found no state more than 0.05 eV lower.", "−1": "It found no state more than 0.05 eV lower."}}}, "HSE06": {"method": {"name": "HSE06 supercell at one k-point, with the atoms relaxed from where r²SCAN left them after a search in PBEsol, and corrected for its size, with r²SCAN's changes of energy in a larger supercell of 144 atoms", "program": "Our DFT code, after the semilocal runs in VASP 6.6.1, with our own scripts for the search, the relaxations and the size correction", "known_error": "As it's run here, 22 levels of single acceptors were 0.12 eV from measured ones on average, or 29% of their mean depth. It gave no value for 2 more, which may be the harder ones. The tests of the method as it's run here weren't blind: the calculation, and our rules for which values count, were refined after results on those cases had been seen, though nothing was fitted to them. It usually binds a localised hole less deeply than the study in r²SCAN does."}, "values": {"host_band_gap_eV": 5.36, "stable_charges": [1, -1], "transition_levels": [{"charges": "+1/-1", "above_valence_band_eV": 0.52, "below_conduction_band_eV": 4.84}], "further_charges_may_be_stable": true}}, "DD-RSH-CAM": {"method": {"name": "DD-RSH-CAM supercell at one k-point, with the atoms relaxed from where r²SCAN left them after a search in PBEsol, and corrected for its size, with r²SCAN's changes of energy in a larger supercell of 144 atoms", "program": "Our DFT code, after the semilocal runs in VASP 6.6.1, with our own scripts for the search, the relaxations and the size correction", "known_error": "As it's run here, 20 levels of single acceptors were 0.53 eV from measured ones on average, or 122% of their mean depth, and mostly too deep. We count that as a miss. It gave no value for 4 more, which may be the harder ones. The tests of the method as it's run here weren't blind: the calculation, and our rules for which values count, were refined after results on those cases had been seen, though nothing was fitted to them. Localised holes have come out over 1 eV too deep, which for Li in MgO is over 150% of the measured depth."}, "values": {"host_band_gap_eV": 6.52, "stable_charges": [1, 0, -1], "transition_levels": [{"charges": "+1/0", "above_valence_band_eV": 1.18, "below_conduction_band_eV": 5.34}, {"charges": "0/-1", "above_valence_band_eV": 1.4, "below_conduction_band_eV": 5.12}], "capture_of_a_carrier": {"charge_before": 0, "captures": "electron", "zero_phonon_line_eV": 5.12, "relaxation_energy_eV": 1.6, "mean_phonon_energy_meV": 48, "huang_rhys_factor": 33.5, "classical_barrier_to_nonradiative_capture_eV": 1.94, "emission_peak_if_radiative_eV": 3.52, "emission_width_at_300_K_eV": 0.76}, "further_charges_may_be_stable": true}}}, "formation_energy_from_the_elements_in_mid_gap": {"about": "The guest comes from its element at 0 K, and any atom that it replaces returns to its own, so no compound limits their chemical potentials. The Fermi level is in the middle of HSE06's gap, and each method has its own lowest charge there. The elements have r²SCAN's structures and magnetic orders in each method, but for weak moments and moves worth under 0.05 eV, and any change that r²SCAN found in a larger supercell is added in each. Unless it's noted otherwise, the r²SCAN and rev-vdW-DF2 values are VASP's, shifted by our DFT code's difference from it on single points in r²SCAN. The HSE06 value comes from the same code and supercells as its levels, with no dispersion forces. The rev-vdW-DF2 value comes from single points in VASP on r²SCAN's structures and spins, at each charge within 0.5 eV of the lowest in r²SCAN. HSE06's and rev-vdW-DF2's formation energies haven't been checked against measurements. HSE06's value rests on elemental Zr, and a hybrid is poorly suited to a metal with partly filled d bands.", "r²SCAN": {"program": "VASP, shifted towards our DFT code", "charge": -1, "energy_eV": 5.87}, "HSE06": {"program": "our DFT code", "charge": -1, "energy_eV": 6.12, "by_charge_with_fermi_level_at_valence_band_top_eV": {"+1": 7.76, "−1": 8.8}}, "rev-vdW-DF2": {"program": "VASP, shifted towards our DFT code", "charge": -1, "energy_eV": 5.85}, "agreement": {"on_the_sign": "they agree", "spread_eV": 0.27, "spread_as_percent_of_the_mean_size": 5}}, "explaining_quantities": {"about": "These are for the first supercell, and the charges that came out stable, except those whose energy is only an estimate. Each functional relaxes from the last one's structure, and stops once it's predicted to gain under 8 meV more (16 in r²SCAN, after its first step), so distances may be a few hundredths of an Å off its own minimum, or still the last one's. One k-point can split bonds that should be equal, by as much as 6% for a soft centre in a narrow gap, and so a splitting of that size doesn't show a real distortion. A guest's move off its site may be false too. Orbitals are Kohn–Sham ones at the supercell's one k-point, which misses the band edges, and count from that functional's own valence-band top with no correction for the cell's charge, so they aren't transition levels. The nearest atoms needn't all be bonded.", "host_band_edges_on_r²SCAN's_structure_with_the_mean_potentials_aligned": {"r²SCAN": {"valence_band_top_eV": 0.0, "conduction_band_bottom_eV": 4.17}, "HSE06": {"valence_band_top_eV": -0.7, "conduction_band_bottom_eV": 4.59}}, "host_static_permittivity_in_r²SCAN_principal_values": [27.3, 30.3, 32.2], "r²SCAN": {"moments_and_shares": "within VASP's atomic spheres", "nearest_atoms_of_the_replaced_atom_Å": {"O": [2.11, 2.11, 2.11, 2.11, 2.11, 2.11]}, "by_charge": {"+1": {"nearest_atoms_Å": {"O": [2.09, 2.11, 2.12, 2.15], "Zr": [3.1]}, "guest_off_its_site_Å": 0.19, "largest_move_of_a_host_atom_Å": 1.07, "the_cell's_moment_μB": 0, "highest_filled_orbital": {"eV": -0.13, "percent_on_the_guest": 0}, "lowest_empty_orbital": {"eV": 3.21, "percent_on_the_guest": 6}}, "0": {"nearest_atoms_Å": {"O": [2.14, 2.14, 2.14, 2.14, 2.18, 2.23]}, "guest_off_its_site_Å": 0.08, "largest_move_of_a_host_atom_Å": 0.17, "percent_of_the_trapped_carrier_on_the_guest": 0}, "-1": {"nearest_atoms_Å": {"O": [2.14, 2.14, 2.17, 2.17, 2.17, 2.17]}, "guest_off_its_site_Å": 0.0, "largest_move_of_a_host_atom_Å": 0.07, "the_cell's_moment_μB": 0, "highest_filled_orbital": {"eV": -0.13, "percent_on_the_guest": 0}, "lowest_empty_orbital": {"eV": 4.35, "percent_on_the_guest": 2}}}}, "HSE06": {"moments_and_shares": "Hirshfeld's and Voronoi's, in our DFT code", "nearest_atoms_of_the_replaced_atom_Å": {"O": [2.1, 2.1, 2.1, 2.1, 2.11, 2.11]}, "by_charge": {"+1": {"nearest_atoms_Å": {"O": [2.09, 2.12, 2.13, 2.15], "Zr": [3.1]}, "guest_off_its_site_Å": 0.19, "largest_move_of_a_host_atom_Å": 1.09, "the_cell's_moment_μB": 0, "highest_filled_orbital": {"eV": -0.14, "percent_on_the_guest": 0}, "lowest_empty_orbital": {"eV": 4.81, "percent_on_the_guest": 11}}, "-1": {"nearest_atoms_Å": {"O": [2.15, 2.15, 2.17, 2.17, 2.17, 2.17]}, "guest_off_its_site_Å": 0.0, "largest_move_of_a_host_atom_Å": 0.08, "the_cell's_moment_μB": 0, "highest_filled_orbital": {"eV": -0.13, "percent_on_the_guest": 0}, "lowest_empty_orbital": {"eV": 5.51, "percent_on_the_guest": 2}}}}, "DD-RSH-CAM": {"moments_and_shares": "Hirshfeld's and Voronoi's, in our DFT code", "nearest_atoms_of_the_replaced_atom_Å": {"O": [2.09, 2.09, 2.09, 2.09, 2.11, 2.11]}, "by_charge": {"+1": {"nearest_atoms_Å": {"O": [2.06, 2.13, 2.14, 2.15], "Zr": [3.1]}, "guest_off_its_site_Å": 0.2, "largest_move_of_a_host_atom_Å": 1.13, "the_cell's_moment_μB": 0, "highest_filled_orbital": {"eV": -0.13, "percent_on_the_guest": 0}, "lowest_empty_orbital": {"eV": 6.17, "percent_on_the_guest": 16}}, "0": {"nearest_atoms_Å": {"O": [2.11, 2.13, 2.14, 2.14, 2.17, 2.26]}, "guest_off_its_site_Å": 0.12, "largest_move_of_a_host_atom_Å": 0.19, "the_cell's_moment_μB": 1, "moment_on_the_guest_μB": 0.01, "highest_filled_orbital": {"eV": -0.16, "percent_on_the_guest": 0}, "lowest_empty_orbital": {"eV": 3.48, "percent_on_the_guest": 1}}, "-1": {"nearest_atoms_Å": {"O": [2.15, 2.15, 2.17, 2.17, 2.17, 2.17]}, "guest_off_its_site_Å": 0.0, "largest_move_of_a_host_atom_Å": 0.08, "the_cell's_moment_μB": 0, "highest_filled_orbital": {"eV": -0.14, "percent_on_the_guest": 0}, "lowest_empty_orbital": {"eV": 6.67, "percent_on_the_guest": 2}}}}}, "structure": {"host": {"relaxed_in": "r²SCAN", "relaxed_by": "our DFT code", "cell": {"a": 6.855, "b": 6.871, "c": 3.238}, "sites": [["Hf", "2a", 0, 0, 0], ["Zr", "2c", 0.5, 0, 0.5], ["O", "4g", 0.3043, 0, 0], ["O", "4j", 0, 0.1935, 0.5]], "starting_structure": "a calculated one from the Materials Project"}, "defect_in_r²SCAN": {"supercell_vectors_Å": [[6.855, -6.871, 0.0], [-6.855, -6.871, 0.0], [0.0, 0.0, -9.715]], "the_16_nearest_atoms_from_the_guest_by_charge_Å": {"+1": [["O", 1.27, -0.03, 1.65], ["O", 1.11, -0.02, -1.77], ["O", -0.18, 2.1, -0.11], ["O", -0.19, -2.11, -0.11], ["O", -1.53, 0.0, 1.52], ["Zr", -0.2, 0.0, 3.1], ["O", -2.05, 0.58, -2.41], ["Zr", -0.11, 0.03, -3.43], ["O", 3.24, 1.25, -0.07], ["O", 3.23, -1.38, -0.1], ["Hf", 3.21, -0.03, -1.69], ["Hf", 3.28, -0.11, 1.55], ["Hf", -0.16, 3.41, 1.51], ["Hf", -0.16, -3.42, 1.52], ["O", -0.17, 2.11, 3.14], ["O", -0.14, -2.13, 3.15]], "0": [["O", 1.33, 0.0, -1.68], ["O", -0.09, 2.14, 0.03], ["O", -0.09, -2.14, 0.03], ["O", 1.31, 0.0, 1.7], ["O", -1.45, 0.0, -1.62], ["O", -1.46, 0.0, 1.68], ["Zr", -0.11, 0.0, -3.16], ["Zr", 0.07, 0.0, 3.35], ["O", 3.36, 1.32, 0.02], ["O", 3.36, -1.32, 0.02], ["Hf", 3.35, 0.0, -1.61], ["Hf", 3.34, 0.0, 1.64], ["O", -3.5, -1.32, 0.04], ["O", -3.5, 1.32, 0.04], ["Hf", -0.08, 3.42, -1.59], ["Hf", -0.08, -3.42, -1.59]], "-1": [["O", 0.01, -2.14, 0.0], ["O", 0.0, 2.14, 0.0], ["O", -1.38, 0.0, 1.67], ["O", -1.38, 0.0, -1.68], ["O", 1.38, 0.0, -1.68], ["O", 1.39, 0.01, 1.68], ["Zr", 0.0, 0.0, 3.22], ["Zr", 0.0, 0.0, -3.22], ["O", -3.43, 1.33, 0.0], ["O", 3.43, -1.33, 0.0], ["O", -3.44, -1.32, 0.0], ["O", 3.44, 1.33, 0.0], ["Hf", -3.41, 0.0, 1.62], ["Hf", 0.0, 3.42, 1.6], ["Hf", 3.41, 0.0, 1.62], ["Hf", -3.41, 0.0, -1.62]]}}}, "notes": {"on all the methods": ["Charges from +1 to −3 were calculated, in a supercell of 72 atoms whose images lie 9.7 Å apart. There, at one mean-value k-point, away from Γ, VASP relaxed 53 defect structures with PBEsol, and then, with r²SCAN, the best at each charge that the defect held. A relaxation stops, often at its first step in the second functional, once it is predicted to gain under 4 meV more in the first or 8 meV in the second (16 after its first step), and that gain is counted. One that runs out of steps may have up to 50 meV left. The size correction (after Kumagai and Oba) uses a static permittivity of 27 to 32 by axis. Of the structures in PBEsol, 16 began from random distortions, at charges of +1 and −1, and eleven of these came to no usable end. Where PBEsol left other forms near the best there, the lowest few were relaxed in r²SCAN too. Next, one in PBEsol began from the best structure of a nearby charge. Last, at +1, twelve in PBEsol began with two of the host's O atoms joined, which led to a lower state at a charge of +1. That stage, with its finds carried to nearby charges, lowered the first supercell's own state by 0.39 eV at +1.", "The search didn't go past a charge of +1, at which two O are bonded to each other. Such a state can often take a further hole, so a higher charge may be stable.", "This In has no valence electron left to give once the defect's charge is −1, so at +1 the further holes are on the host's atoms.", "Only the nearest neighbours are listed, so longer bonds may be left out.", "Every value leaves out spin–orbit coupling, which in r²SCAN hardly changes the host's gap.", "The host was relaxed with its symmetry kept. On a coarser k-mesh that both codes took, VASP's gap with the supercell's PAW files differs from our DFT code's in HSE06 by −0.014 eV (−0.3%), and in DD-RSH-CAM by −0.007 eV (−0.1%).", "DD-RSH-CAM's share of exact exchange comes from the electronic permittivity in r²SCAN, and wasn't made self-consistent. Fitted to the screening in the random-phase approximation on r²SCAN's bands, its inverse range is 1.44 Å⁻¹.", "The search can still miss a lower structure. In 91 settled defects of a random sample, twelve further random starting structures at each charge that they held lowered the least energy at some Fermi level by over 0.1 eV in 11, in r²SCAN's first supercell. The median of those falls was 0.4 eV (17% of the gap), and the largest 1.9 eV. Counting unstable charges too, 27 of 424 states fell by over 0.1 eV. This record's values include no such further random structures.", "At a charge of +1, the search's last stage replaced its earlier state, for a gain of under 0.5 eV. That earlier state could still be the lower in a larger supercell or a hybrid.", "To scale any error here, 0.1 eV is 1.9% of this crystal's gap in HSE06. The tests and other runs of ours that the methods' notes cite mostly used earlier builds of the programs."], "on r²SCAN": ["Aligned by the mean electrostatic potential, HSE06's valence-band top lies 0.70 eV below r²SCAN's, and its conduction-band bottom 0.42 eV above r²SCAN's, whose gap is 4.17 eV with the supercell's settings. Unless it is said below, a deep level stays put while those edges move, so its depth changes by that edge's shift.", "With r²SCAN, VASP also relaxed the states that are stable or nearly so in a larger supercell, of 144 atoms whose images lie 13.7 Å apart, and corrected them likewise. That changed their energies by 0.00 eV at +1, +0.01 eV at 0 with the hole trapped and +0.03 eV at −1. The results include those changes, while the structures and the relaxation that follows a capture are the first cell's. Any other charge takes the change of the nearest one that was repeated without a trapped carrier. Counting from the valence-band top, the first cell alone gave (+1/0) unsettled at 0.05 eV; (0/−1) at 0.61 eV.", "The level (+1/0) isn't settled, since if the localised hole comes out too deep, it comes out too near the valence band. The crossing (+1/−1) doesn't depend on that, and lies 0.34 eV above the valence-band top. At the level (0/−1) the hole is localised on a single O (one with 1 Hf, 1 In and 1 Zr neighbours). Its energy is taken from the orbital that it empties, in the distorted cell with that orbital filled, since r²SCAN would spread it out, and moves with the valence-band top from r²SCAN to HSE06.", "At a charge of −1, it has 6 O at 2.14 to 2.17 Å, where Zr had 6 O at 2.10 Å. At a charge of 0 the defect has the localised hole. 77% of its orbital is on one O. The O's bond to Hf, of 2.03 Å, lengthens by 0.16 Å, its bond to Zr, of 2.07 Å, lengthens by 0.19 Å, and its bond to In, of 2.17 Å, lengthens by 0.06 Å.", "These energies put the crystal 53 meV per atom above its competing phases of other formulas, so it is taken as level with them, which narrows the chemical potentials' range or fixes them.", "At a charge of 0 the defect can capture an electron from the conduction-band bottom, which frees 4.67 eV. The atoms then move, by 3.3 amu^½ Å in mass-weighted distance, and give 1.27 eV to phonons, so the emission peaks at 3.40 eV. Of that relaxation, 0.38 eV is the correction for the cell's size, mostly for the ions' polarisation beyond it. The motion and its forces are only those within the cell. By the forces that set off that motion, the phonons' mean energy is 48 meV, and so the Huang–Rhys factor is 26. That makes the band 0.58 eV wide at half its height in the cold, and 0.68 eV at 300 K. The two states' parabolas cross 2.3 eV up, which is the classical barrier to capture without light. Any error in HSE06's gap passes into these energies. Stiff modes rule the phonons' mean energy, so the Huang–Rhys factor is a lower bound. The electron is taken from its band's edge, though by this method it first traps itself in this crystal, by 0.37 eV, which would lower the zero-phonon line by as much. In our tests of an earlier version of this method in GaN, emission peaks were 0.15 to 0.9 eV too low, or 4 to 26% of its gap.", "By this method a hole also traps itself in the perfect crystal, by 0.34 eV, so no more than the rest of its depth binds it to the defect.", "These numbers aren't settled, and are only for information. Counted from the valence-band top, the runs put the level (+1/0) at 0.06 eV.", "O₂ is taken as no richer than at 1000 K and 1 bar, and all else is at 0 K. With the Fermi level less than 2.84 eV below the conduction-band bottom its energy is below zero, so it would form until it had pushed the Fermi level back. No growth is in equilibrium with so unstable a crystal. ", "The charge 0 is stable by only 0.28 eV, which is within this method's error, so it may not be stable at all. HSE06 often makes so wide a gap too narrow, by a few tenths of an eV or, in the widest, by over 2 eV, so levels may lie further from one edge or both than is given, and one just inside the true gap may be missed. The edges' error also passes into the formation energies of charged states, and of those with a shallow or localised carrier.", "The chemical potentials rest on energies at 0 K in r²SCAN, by our DFT code, of the elements, the host and any competing phases, each relaxed within its symmetry and searched for lower magnetic states in small cells. Those phases were picked from lists of known and predicted crystals by earlier calculations and learned potentials' estimates, so one may have been missed. Unmeasured cells that seem to be only the host with a little of the guest weren't counted.", "Between the charges +1 and −1 this In's Bader charge changes by only 0.05 e, so the carriers that make that difference probably lie mostly on the host's atoms."], "on HSE06": ["Our DFT code then relaxed the perfect cell and three of the defect's structures in HSE06, on the same lattice. The perfect cell's atoms moved by up to 0.01 Å, which gained 0.09 eV, and the defect's structures were given the same moves beforehand. The valence-band top and the gap of 5.36 eV are HSE06's by our DFT code for the crystal's own cell, whose atoms were relaxed likewise, but on a k-mesh and with its symmetry kept. That widened the gap by 0.06 eV.", "At each structure's end our DFT code searched for a lower electronic state, with the net spin free. The atoms were held in that search, so it can miss a state that is lower only once they have moved. For the states that count it found none more than 0.03 eV lower.", "With r²SCAN, VASP also relaxed the states that are stable or nearly so in a larger supercell, of 144 atoms whose images lie 13.7 Å apart, and corrected them likewise. That changed their energies by 0.00 eV at +1, +0.01 eV at 0 and +0.03 eV at −1. HSE06 wasn't run in that cell, and its energies at those charges are given the same changes. Any other charge takes the change of the nearest one that was repeated without a trapped carrier. Where its own hole is spread and not trapped, that state takes the change of the one without it.", "As the Fermi level rises through the gap, the defect's charge goes from +1 to −1. (+1/−1) lies 0.52 eV above the valence-band top and 4.84 eV below the conduction-band bottom. It takes more than one electron at once (negative U), and there the charge 0 lies 0.13 eV higher.", "Counting from the valence-band top, the study from r²SCAN's energies, in HSE06's gap of 5.30 eV on r²SCAN's structure, has (+1/0) unsettled at 0.06 eV; (0/−1) at 0.63 eV. That study's energy at a charge of 0 isn't plain r²SCAN's, whose self-interaction tends to spread a carrier. The trapped hole's energy is taken from its orbital, as calculated in the same structure without that carrier.", "At a charge of −1, it has 6 O at 2.15 to 2.17 Å, where Zr had 6 O at 2.10 Å.", "The defect's own relaxation in HSE06 gained 0.04 eV at +1, 0.01 eV at 0 and 0.01 eV at −1. With self-interaction taken out, the study in r²SCAN traps a hole 0.63 eV from the valence-band top, at a charge of 0. Methods can differ by half an eV or more on such a carrier, even on one structure.", "The following capture's numbers are only for information, and aren't settled, since one of its two states isn't counted as stable. At a charge of 0 the defect can capture an electron from the conduction-band bottom, which frees 4.97 eV. The atoms then move, by 3.7 amu^½ Å in mass-weighted distance, and give 1.52 eV to phonons, so the emission peaks at 3.45 eV. Of that relaxation, 0.38 eV is the correction for the cell's size, mostly for the ions' polarisation beyond it. The motion and its forces are only those within the cell. By the forces that set off that motion, the phonons' mean energy is 48 meV, and so the Huang–Rhys factor is 32. That makes the band 0.64 eV wide at half its height in the cold, and 0.74 eV at 300 K. The two states' parabolas cross 2.0 eV up, which is the classical barrier to capture without light. Any error in HSE06's gap passes into these energies. This capture is at the level (0/−1), 0.39 eV above the valence-band top and 4.97 eV below the conduction-band bottom. That isn't among the levels above, since the state at a charge of 0 misses being stable by 0.13 eV where it comes nearest. In that state, with one unpaired electron and 82% of the atoms' spin on one O, it has 6 O at 2.12 to 2.26 Å, where Zr had 6 O at 2.10 Å.", "HSE06 often makes so wide a gap too narrow, by a few tenths of an eV or, in the widest, by over 2 eV, so levels may lie further from one edge or both than is given, and one just inside the true gap may be missed."], "on DD-RSH-CAM": ["Our DFT code then relaxed the perfect cell and three of the defect's structures in DD-RSH-CAM, on the same lattice. The perfect cell's atoms moved by up to 0.02 Å, which gained 0.13 eV, and the defect's structures were given the same moves beforehand. The valence-band top and the gap of 6.52 eV are DD-RSH-CAM's by our DFT code for the crystal's own cell, whose atoms were relaxed likewise, but on a k-mesh and with its symmetry kept. That widened the gap by 0.09 eV. DD-RSH-CAM's share of exact exchange falls from 100% at short range to 22% at long range, which is the inverse of the crystal's electronic permittivity, and is half way between at 0.3 Å. Where a band edge is made of d levels whose shell isn't full, DD-RSH-CAM's gap can be far too wide: by 1 to 3 eV in the monoxides from MnO to NiO (Liu et al., 2020, J. Phys.: Condens. Matter 32, 015502). In our tests it is 0.7 eV too wide in TiO₂, whose shell is empty, and in LiCoO₂, whose cobalt has no moment, it is 6.5 eV where HSE06 gives 4.2.", "At each structure's end our DFT code searched for a lower electronic state, with the net spin free. The atoms were held in that search, so it can miss a state that is lower only once they have moved. For the states that count it found none more than 0.03 eV lower.", "With r²SCAN, VASP also relaxed the states that are stable or nearly so in a larger supercell, of 144 atoms whose images lie 13.7 Å apart, and corrected them likewise. That changed their energies by 0.00 eV at +1, +0.01 eV at 0 and +0.03 eV at −1. DD-RSH-CAM wasn't run in that cell, and its energies at those charges are given the same changes. Any other charge takes the change of the nearest one that was repeated without a trapped carrier. Where its own hole is spread and not trapped, that state takes the change of the one without it.", "As the Fermi level rises through the gap, the defect's charge goes from +1 to 0, then −1. (+1/0) lies 1.18 eV above the valence-band top and 5.34 eV below the conduction-band bottom. (0/−1) lies 1.40 eV above the valence-band top and 5.12 eV below the conduction-band bottom.", "Counting from the valence-band top, the study from r²SCAN's energies, in HSE06's gap of 5.3 eV, has (+1/0) unsettled at 0.06 eV; (0/−1) at 0.63 eV. That puts (0/−1) 4.67 eV below HSE06's conduction-band bottom. That study's energy at a charge of 0 isn't plain r²SCAN's, whose self-interaction tends to spread a carrier. The trapped hole's energy is taken from its orbital, as calculated in the same structure without that carrier.", "At a charge of −1, it has 6 O at 2.17 Å, where Zr had 6 O at 2.09 Å. At a charge of 0, with one unpaired electron and 87% of the atoms' spin on one O, it has 6 O at 2.11 to 2.26 Å, where Zr had 6 O at 2.09 Å. At a charge of +1, it has 5 O at 2.06 to 2.15 Å, where Zr had 6 O at 2.09 Å (of which 1 O is now 3.29 Å away), and one O atom has moved 1.1 Å away from the defect's site, and two O have formed a bond of 1.45 Å.", "The defect's own relaxation in DD-RSH-CAM gained 0.09 eV at +1, 0.03 eV at 0 and 0.01 eV at −1. With self-interaction taken out, the study in r²SCAN traps a hole 0.63 eV from the valence-band top, at a charge of 0. Methods can differ by half an eV or more on such a carrier, even on one structure.", "At a charge of 0 the defect can capture an electron from the conduction-band bottom, which frees 5.12 eV. The atoms then move, by 3.9 amu^½ Å in mass-weighted distance, and give 1.60 eV to phonons, so the emission peaks at 3.52 eV. Of that relaxation, 0.38 eV is the correction for the cell's size, mostly for the ions' polarisation beyond it. The motion and its forces are only those within the cell. By the forces that set off that motion, the phonons' mean energy is 48 meV, and so the Huang–Rhys factor is 34. That makes the band 0.65 eV wide at half its height in the cold, and 0.76 eV at 300 K. The two states' parabolas cross 1.9 eV up, which is the classical barrier to capture without light. Any error in DD-RSH-CAM's gap passes into these energies. Stiff modes rule the phonons' mean energy, so the Huang–Rhys factor is a lower bound. This hybrid's light, as it's calculated here, wasn't checked against measurement.", "The charge 0 is stable by only 0.11 eV, which is within this method's error, so it may not be stable at all. In the study in r²SCAN, the last hole at a charge of +1 is bound hardly more deeply, if at all, than one that traps itself in the perfect crystal, which gains 0.34 eV with its self-interaction avoided. So it may belong or pass to the host, and that charge may not be stable.", "The search can miss holes that are trapped on separate anions, and the hybrid was given a further start for them only where its notes say so, on one choice of atoms. So a state with several holes may lie lower than any here, by some tenths of an eV or more, which would move or add levels on the valence band's side."]}, "run_times": ["HSE06 single point, with a search for lower states, in our DFT code, 2 runs (72 atoms): 349 to 493 s each on 8 vCPUs (AMD EPYC, Intel Xeon).", "HSE06 relaxation, with a search for lower states, in our DFT code, 4 runs (72 atoms): 308 to 1,823 s each on 8 vCPUs (AMD EPYC, Intel Xeon).", "HSE06 band edges of the host in our DFT code (6 atoms): 9 s on 16 vCPUs (AMD EPYC).", "HSE06 relaxation of the host's own cell in our DFT code (6 atoms): 38 s on 8 vCPUs (Intel Xeon).", "HSE06 band edges of the host in our DFT code (6 atoms): 15 s on 8 vCPUs (AMD EPYC).", "DD-RSH-CAM single point, with a search for lower states, in our DFT code, 2 runs (72 atoms): 295 to 762 s each on 8 vCPUs (AMD EPYC).", "DD-RSH-CAM relaxation, with a search for lower states, in our DFT code, 4 runs (72 atoms): 475 to 2,159 s each on 8 vCPUs (AMD EPYC, Intel Xeon).", "DD-RSH-CAM band edges of the host in our DFT code (6 atoms): 15 s on 16 vCPUs (AMD EPYC).", "DD-RSH-CAM relaxation of the host's own cell in our DFT code (6 atoms): 37 s on 8 vCPUs (AMD EPYC).", "DD-RSH-CAM band edges of the host in our DFT code (6 atoms): 45 s on 8 vCPUs (Intel Xeon).", "HSE06 single point of a reference in our DFT code, 2 runs (1 to 2 atoms): 26 to 41 s each on 8 vCPUs (AMD EPYC).", "r²SCAN single point, with a search for lower states, in our DFT code, 4 runs (72 atoms): 51 to 170 s each on 8 vCPUs (AMD EPYC, Intel Xeon).", "r²SCAN single point of a reference in our DFT code, 2 runs (1 to 2 atoms): 4 to 8 s each on 8 vCPUs (AMD EPYC)."]}